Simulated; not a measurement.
{"formula": "SrSnO3", "space_group": "Cmcm", "property": "point defect", "of": {"defect": "Sr vacancy"}, "method": {"name": "r²SCAN supercell at one k-point, searched from several starting structures in PBEsol, corrected for its size, and set against HSE06's band edges", "program": "VASP 6.6.1, with our DFT code for the band edges and the permittivity, and pydefect 0.10.1 for the correction", "known_error": "This sort of defect wasn't checked systematically, but donors' levels deeper than 0.1 eV were 0.4 eV from measured ones on average, and anion vacancies' 0.6 eV, and localised holes were up to 0.8 eV too deep; formation energies were 0.5 eV off for Schottky and Frenkel pairs, nearly all in halides, and a like calculation of neutral oxygen vacancies was 0.8 eV off."}, "notes": ["Charges from +4 to −2 were calculated, in a supercell of 50 atoms whose images lie 9.5 Å apart. There, at one mean-value k-point, away from Γ, VASP relaxed 48 defect structures with PBEsol, and then, with r²SCAN, the best at each charge that the defect held. A relaxation stops, often at its first step in the second functional, once it is predicted to gain under 4 meV more in the first or 8 meV in the second, and that gain is counted. One that runs out of steps may have up to 50 meV left. The size correction (after Kumagai and Oba) uses a static permittivity of 11.0 to 13.3 by axis.", "At a charge of 0 or above, the vacancy's holes can bond the anions around it in many ways. So further starting structures brought those anions together, or moved one towards the empty site. The most promising new structures, if any, were also relaxed in r²SCAN, and count where it finds them clearly lower. A still lower one isn't ruled out.", "The remaining notes are on the crystal's structure and ground state.", "The gap in r²SCAN is typically 20 to 30% too narrow, by our tests."], "caution": "Some of these results are doubtful; see the notes after them.", "values": {"host_band_gap_eV": 4.13, "stable_charges": [2, -1, -2], "further_charges_may_be_stable": true, "transition_levels": [{"charges": "+2/-1", "above_valence_band_eV": null, "below_conduction_band_eV": null}, {"charges": "-1/-2", "above_valence_band_eV": 1.78, "below_conduction_band_eV": 2.34, "kind": "hole localised at the defect"}], "formation_energy_with_fermi_level_at_valence_band_top_eV": {"+4": null, "+2": null, "+1": 3.21, "0": 3.85, "-1": 4.45, "-2": 6.24}, "formation_energy_with_fermi_level_in_mid_gap_eV": 2.11, "growth_for_these_energies": {"favours_the_defect": "most", "chemical_potentials_from_elements_at_0_K_eV": {"Sr": -5.37}, "in_equilibrium_with": ["the phases into which the crystal would decompose, in its place", "O₂ gas at 1000 K and 1 bar", "solid Sr₃Sn₂O₇ from the Materials Project", "solid Sr₂Sn₃O₈ (structure by analogy)"]}, "opposite_growth": {"chemical_potentials_from_elements_at_0_K_eV": {"Sr": -3.59}, "in_equilibrium_with": ["the phases into which the crystal would decompose, in its place", "elemental Sn", "solid Sr₃Sn₂O₇ from the Materials Project", "solid Sr₂Sn₃O₈ (structure by analogy)"], "adds_to_formation_energy_eV": 1.77}, "unpaired_electrons": {"+2": 0, "-1": 1, "-2": 0}, "capture_of_a_carrier": {"charge_before": -1, "captures": "electron", "zero_phonon_line_eV": 2.34, "relaxation_energy_eV": 1.13, "mean_phonon_energy_meV": 46, "huang_rhys_factor": 24.8, "classical_barrier_to_nonradiative_capture_eV": 0.32, "emission_peak_if_radiative_eV": 1.21, "emission_width_at_300_K_eV": 0.64}}, "structure": {"cell": {"a": 3.187, "b": 10.78, "c": 7.706}, "sites": [["Sr", "4c", 0, 0.2562, 0.25], ["Sn", "4a", 0, 0, 0], ["O", "4c", 0, 0.9337, 0.25], ["O", "8f", 0, 0.3748, 0.5489]], "relaxed_in": "r²SCAN", "starting_structure": "a calculated one from the Alexandria database"}, "ground_state": {"method": "r²SCAN", "program": "our DFT code", "energy_above_hull_meV_per_atom": 68, "magnetic_order": "none"}, "notes_on_the_results": {"notes": ["Aligned by the mean electrostatic potential, HSE06's valence-band top lies 0.84 eV below r²SCAN's, and its conduction-band bottom 0.14 eV above r²SCAN's, whose gap is 3.15 eV with the supercell's settings. These values leave out spin–orbit coupling, which hardly changes the ground state's gap. Unless it is said below, a deep level stays put while those edges move, so its depth changes by that edge's shift.", "The level (+2/−1) isn't settled, since if the localised hole comes out too deep, it comes out too near the valence band. At the level (−1/−2) the hole is localised on a single O (one with 2 Sn and 2 Sr neighbours). Its energy is taken from the orbital that it empties, in the distorted cell with that orbital filled, since r²SCAN would spread it out, and moves with the valence-band top from r²SCAN to HSE06.", "At a charge of −2, its 8 nearest O (at first 2.49 to 2.63 Å away) move about 0.1 Å outwards. At a charge of +2, one O atom nearby moves 1.9 Å towards the site, and then has 2 O at 1.47 to 1.51 Å. At a charge of −1 the defect has the localised hole. 81% of its orbital is on one O. The O's 2 bonds to Sn, of 2.01 Å, lengthen by 0.11 Å, and its 2 bonds to Sr, of 2.41 to 3.25 Å, change by between −0.09 and +0.15 Å.", "At a charge of 0 it or the atoms near it can rearrange, but the best such structure that was found misses being stable by 0.10 eV where it comes nearest: its 8 nearest O (at first 2.49 to 2.63 Å away) move by up to 0.3 Å outwards and 0.4 Å inwards, and two O have formed a bond of 1.51 Å.", "These energies put the crystal 29 meV per atom above its competing phases of other formulas, which is within the functional's error, so it is taken as level with them, which narrows the chemical potentials' range or fixes them.", "At a charge of −1 the defect can capture an electron from the conduction-band bottom, which frees 2.34 eV. The atoms then move, by 2.6 amu^½ Å in mass-weighted distance, and give 1.13 eV to phonons, so the emission peaks at 1.21 eV. Of that relaxation, 0.41 eV is the correction for the cell's size, mostly for the ions' polarisation beyond it. The motion and its forces are only those within the cell. By the forces that set off that motion, the phonons' mean energy is 46 meV, and so the Huang–Rhys factor is 25. That makes the band 0.54 eV wide at half its height in the cold, and 0.64 eV at 300 K. The two states' parabolas cross 0.32 eV up, which is the classical barrier to capture without light. Any error in HSE06's gap passes into these energies. Stiff modes rule the phonons' mean energy, so the Huang–Rhys factor is a lower bound. In our tests in GaN, this method's emission peaks were 0.15 to 0.9 eV too low.", "Where this defect's charge is +4, +2 or +1, an atom has left its site, or a carrier lies some way off, so the defect has no clear centre. The size correction's point charge is then put at whichever of several places, among the defect's parts, makes the correction largest. One point charge describes so extended a defect only roughly, so those energies and their levels are less sure.", "With the Fermi level at the valence-band top, Sn on Sr's site and a distant vacancy of Sn together cost 1.4 eV less, so there this vacancy may turn into such a pair. By this method a hole also traps itself in the perfect crystal, by 0.78 eV, so no more than the rest of its depth binds it to the defect.", "O₂ is taken as no richer than at 1000 K and 1 bar, and all else is at 0 K. With the Fermi level less than 1.01 eV below the conduction-band bottom its energy is below zero, so it would form until it had pushed the Fermi level back.", "The size correction reaches 1.8 eV, so the energy at a charge of +4 is less sure. Only the nearest neighbours are listed, so longer bonds may be left out. HSE06 often makes so wide a gap too narrow, by a few tenths of an eV or, in the widest, by over 2 eV, so levels may lie further from one edge or both than is given, and one just inside the true gap may be missed. The edges' error also passes into the formation energies of charged states, and of those with a shallow or localised carrier.", "At one or more charges, the potentials at the distant atoms, on which the correction for the supercell's size is aligned, disagree among themselves. So that correction is unusually uncertain there, and the values that it's likeliest to spoil aren't given.", "The remaining notes are on the crystal's structure and ground state.", "The crystal lies 68 meV per atom above another structure of this formula, a measured one (COD 9014162) in space group Pnma."]}, "run_times": {"this_property": ["Our DFT code, r²SCAN single point (10 atoms, 80 k-points): 4 s on 4 vCPUs (AMD EPYC).", "Our DFT code, HSE06 single point with band energies (10 atoms, 48 k-points, bands at 1 k-point): 31 s on 16 vCPUs (Intel Xeon).", "Our DFT code, r²SCAN single point with band energies (10 atoms, 144 k-points, bands at 4 k-points): 9 s on 4 vCPUs (Intel Xeon).", "Our DFT code, r²SCAN DFPT Γ-point phonons, permittivity and Born charges with their ground state (10 atoms, 80 k-points, further k-points of its own for the field's response): 31 s on 16 vCPUs (Intel Xeon).", "pydefect, finite-size charge corrections, 53 runs: 1 to 3 s each on 4 vCPUs (AMD EPYC), summing to 89 s.", "Its runs, timed or not, include those on the perfect crystal, and any on an element, but not those behind its hull of competing phases."]}}